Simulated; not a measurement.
{"formula": "Co2Fe0.75Ta0.25Ga", "space_group": "Fm-3m", "property": "random alloy", "of": {"alloy": "Co2Fe1-xTaxGa", "x": 0.25}, "method": {"name": "r²SCAN on a special quasirandom cell of 64 atoms, at 0 K and without the entropy of mixing", "program": "The DFT code, and icet 4.0 for the arrangement", "known_error": "We have no test on such alloys, and in our tests on eight alloys of two metals, the mixing energy missed the measured or fitted one by 17 meV per atom on average, and by 48 in Cu–Au."}, "notes": ["In our tests on metals, r²SCAN made strong magnets' moments 14% too large on average, and gave moments to many that have no magnetic order, which can also shift a mixing energy.", "The cell holds only 4 Ta atoms, so it is a rough stand-in for a random alloy.", "The distances are means over each shared site's 8 nearest atoms.", "r²SCAN puts the magnetic metals Cr, Fe and Co too low in energy beside many of their compounds, so one that has been made can seem unstable, most of all where that element is among its competing phases. In our tests, the formation energies of CoSb, Co₂P, Zr₂Co, HfCo₂, FeGe, FeSi and Cr₃Si lay about 0.1 to 0.2 eV per atom above measured ones, but those of Pt's alloys with Cr or Fe (CrPt₃, FePt, FePt₃ and Fe₃Pt) lay about as far below."], "values": {"mixing_energy_meV_per_atom": 20.9, "interaction_parameter_eV_per_shared_site": 0.445, "formation_energy_eV_per_atom": -0.261, "net_spin_moment_μB_per_atom": 1.07, "mean_sizes_of_spin_moments_in_atomic_spheres_μB": {"Co": 1.22, "Fe": 3.0, "Ta": 0.17}, "density_g_per_cm3": 9.65, "volume_Å3_per_atom": 11.81, "volume_above_vegards_law_percent": 0.4, "mean_nearest_neighbour_distances_Å": {"Co–Fe": 2.48, "Co–Ta": 2.51}}, "structure": {"cell": {"a": 5.739}, "sites": [["Co", "8c", 0.25, 0.25, 0.25], [{"Fe": 0.75, "Ta": 0.25}, "4a", 0, 0, 0], ["Ga", "4b", 0.5, 0.5, 0.5]], "relaxed_in": "r²SCAN", "starting_structure": "one between the relaxed Co2FeGa and Co2TaGa, both begun in the structure of Co2FeGa, which is a measured one from the Crystallography Open Database"}, "ground_state": {"method": "r²SCAN", "program": "dft", "energy_above_hull_meV_per_atom": 21}, "notes_on_the_results": {"notes": ["The mixing energy takes the end members on the cell's own k-points, and would be 21.2 meV per atom with them on their usual meshes. In our tests on small cells of metals, the k-points left errors of up to 4 meV per atom in the mixing energy.", "The cell's spins were started in the ferromagnetic order that was found for Co2FeGa, but any on Ta as they lie in Co2TaGa. No other start was tried, so a lower state may exist, and a real alloy's spins may be disordered. The mixing energy is taken from each end member's own lowest state, which for Co2TaGa is ferromagnetic.", "The structure is the supercell's average, in Co2FeGa's symmetry, and the atoms lie up to 0.05 Å from its sites. A learned potential took the relaxation's first steps, and DFT finished it.", "The formation energy is relative to ferromagnetic fcc Co (lower in r²SCAN than its usual form), ferromagnetic bcc Fe, bcc Ta and α-Ga."]}, "run_times": {"this_property": ["r²SCAN single point, 10 runs: from 4 s (4 atoms, 1,024 k-points, light settings) to 37 s (16 atoms, 490 k-points, spin-polarised) on 4 vCPUs, summing to 2.6 min.", "r²SCAN relaxation, 6 runs (spin-polarised): from 8 s (4 atoms, 9×9×9 k-mesh, 4 steps) to 40 s (16 atoms, 210 k-points, 7 steps) on 4 vCPUs, summing to 2.1 min.", "r²SCAN single point, 3 runs (spin-polarised, light settings): from 11 s (4 atoms, 1,024 k-points) to 2.4 min (8 atoms, 512 k-points) on 4 vCPUs, summing to 3.3 min.", "r²SCAN single point with band energies, 2 runs (4 atoms, 17×17×17 k-mesh, spin-polarised): 12 s (bands at 5 k-points) and 13 s (bands at 145 k-points) on 4 vCPUs.", "The learned potential PET-OMat, first guess at the structure, which DFT may not use (4 atoms): 9 s on 4 vCPUs (AMD EPYC).", "r²SCAN single point, 12 runs: from 5 s (4 atoms, 6×6×6 k-mesh, spin-polarised) to 26 s (8 atoms, 864 k-points, spin-polarised) on 4 vCPUs (AMD EPYC), summing to 2.3 min.", "r²SCAN single point, 2 runs (spin-polarised): 9 s (16 atoms, 256 k-points, light settings) and 8.8 min (64 atoms, 5×5×5 k-mesh) on 16 vCPUs (AMD EPYC).", "r²SCAN relaxation (4 atoms, 9×9×9 k-mesh, spin-polarised, 5 steps): 10 s on 4 vCPUs (AMD EPYC).", "r²SCAN relaxation, 5 runs (spin-polarised): from 9 s (4 atoms, 16×16×16 k-mesh, 4 steps) to 8.6 min (64 atoms, 4×4×4 k-mesh, 4 steps) on 16 vCPUs (AMD EPYC), summing to 9.4 min.", "r²SCAN single point with band energies, 2 runs (4 atoms, 16×16×16 k-mesh, spin-polarised): 12 s (bands at 5 k-points) and 14 s (bands at 145 k-points) on 4 vCPUs (AMD EPYC).", "The learned potential PET-OMat, relaxations of the shaken end members, with the choice of their supercell (64 atoms): 16 s on 4 vCPUs (AMD EPYC).", "icet and the learned potential PET-OMat, search for a special quasirandom structure, and its relaxation to start DFT from (64 atoms): 16 s on 4 vCPUs (AMD EPYC).", "Together these used 5.7 vCPU-hours.", "Its runs, timed or not, include those on its pure end members."]}}